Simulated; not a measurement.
{"formula": "TiTa2O6", "space_group": "C2/m", "property": "a calculation that gave no result", "of": {"calculation": "magnetocrystalline anisotropy", "settings": {"functional": "r2SCAN", "self-consistent": false}}, "method": {"name": "magnetocrystalline anisotropy, for the crystal as relaxed in r²SCAN+U (U = 1.4 eV on Ti)", "program": "dft"}, "notes": ["The remaining notes are on the crystal's structure and ground state.", "r²SCAN+U can choose the wrong magnetic order, or give one to a crystal that really has none.", "A U can give moments to a compound with one d electron that really has none, as it does the metal SrVO₃, and VO₂, whose ions really pair."], "structure": {"cell": {"a": 9.036, "b": 6.807, "c": 7.383, "beta": 114.06}, "sites": [["Ti", "4i", 0.3387, 0, 0.3366], ["Ta", "2a", 0, 0, 0], ["Ta", "2c", 0, 0, 0.5], ["Ta", "4i", 0.323, 0, 0.8147], ["O", "4g", 0, 0.2999, 0], ["O", "4i", 0.0903, 0, 0.2946], ["O", "4i", 0.2253, 0, 0.0228], ["O", "4i", 0.4305, 0, 0.64], ["O", "8j", 0.1702, 0.2099, 0.6703]], "relaxed_in": "r²SCAN+U (U = 1.4 eV on Ti)", "starting_structure": "a calculated one from the Materials Project"}, "ground_state": {"method": "r²SCAN+U", "program": "dft", "energy_above_hull_meV_per_atom": 35, "magnetic_order": "antiferromagnetic"}, "notes_on_the_results": {"notes": ["The anisotropy is not settled, since second variation couldn't be solved, and self-consistent runs alone aren't made for an order of so low a symmetry. The finest k-mesh has 75 points, with a smearing of 0.05 eV."]}, "run_times": {"this_calculation": ["r²SCAN single point with force-theorem magnetic anisotropy, stopped by an error (18 atoms, 75 k-points, spin-polarised): 62 s on 16 vCPUs (AMD EPYC).", "r²SCAN single point (18 atoms, 75 k-points, spin-polarised): 22 s on 16 vCPUs (AMD EPYC).", "pymatgen, Ewald sums of magnetic dipoles: 1 s on 4 vCPUs (AMD EPYC).", "Together these used 22 vCPU-minutes."]}}